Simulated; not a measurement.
{"formula": "BaClF", "space_group": "P4/nmm", "property": "the elastic constants, and the bulk, shear and Young's moduli", "method": {"name": "small strains, starting from the crystal as relaxed in vdW-DF-cx", "program": "VASP 6.6.1", "run_in": "vdW-DF-cx", "as_run": ["VASP strained the relaxed crystal, in vdW-DF-cx."], "in_general": "The cell is strained slightly along each independent direction, its atoms are relaxed, and the elastic constants are read from the stresses, in the ground state's own method and magnetic order. The moduli are Hill's means for a dense polycrystal at 0 K. They say how a perfect crystal gives at first, and nothing of when it yields or breaks. Our DFT code, VASP or ABINIT gives the forces and stresses, and our own scripts fit the constants to them. Outside our DFT code they also relax the atoms, and they correct VASP's stress for its cutoff."}, "notes": ["VASP strained the relaxed crystal, in vdW-DF-cx."], "values": {"bulk_modulus_in_GPa": 47, "shear_modulus_in_GPa": 21, "Young's_modulus_in_GPa": 55}, "structure": {"origin_choice": 2, "cell": {"a": 4.354, "c": 7.193}, "sites": [["Ba", "2c", 0.25, 0.25, 0.206], ["Cl", "2c", 0.25, 0.25, 0.6479], ["F", "2a", 0.75, 0.25, 0]], "relaxed_in": "vdW-DF-cx", "starting_structure": "a measured one from the Crystallography Open Database"}, "notes_on_the_results": {"notes": ["Elastic constants in GPa (atoms relaxed under strains of about 1%, x along a and y in the plane of a and b): C₁₁ = 76.8, C₁₂ = 27.2, C₁₃ = 37.3, C₃₃ = 67.6, C₄₄ = 21.1, C₆₆ = 26.1.", "A polycrystal, by Hill's mean: bulk modulus 47.2 GPa, shear modulus 21.2 GPa, Young's modulus 55.4 GPa, Poisson's ratio 0.30."]}, "run_times": {"this_calculation": ["The learned potential PET-OMat, finite-difference Hessian to precondition DFT's relaxation, 4 runs (6 atoms): 7 to 8 s each on 4 vCPUs (Intel Xeon), summing to 31 s.", "VASP, vdW-DF-cx relaxation in a fixed cell for the elastic constants, 4 runs (6 atoms, 128 k-points): from 80 s (2 steps) to 3.4 min (3 steps) on 16 vCPUs (AMD EPYC), summing to 7.7 min.", "Together these used 2.1 vCPU-hours."]}}